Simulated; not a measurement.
{"formula": "SrMn2Al9", "space_group": "P6/mmm", "property": "relaxed structure and formation energy", "method": {"name": "r²SCAN", "program": "dft", "known_error": "On magnetic metals in our tests, it missed measured formation enthalpies by 0.08 eV per atom and volumes by 2% on average. Its competing phases and elements may have used any of our builds. Put on one zero, their energies agreed within 0.13 meV per atom in nine of ten, but about one magnetic run in fifty ended in another state."}, "notes": ["A learned potential took the relaxation's first steps, and DFT finished it. No distortion of lower symmetry was looked for, except any that an order of spins or orbitals brings, so the crystal may be unstable against one.", "The hull is built from a list of measured and predicted phases of these elements, in the same method. Most of those were relaxed by a learned potential and then loosely by DFT, which in a few left the potential's cell as it was.", "In our tests the cohesive energies of 22 transition metals missed by 0.4 eV per atom on average, and a compound carries its elements' errors in proportion.", "The states at the Fermi level are averaged over about 0.1 eV.", "A label such as Al1 counts that element's sites, in the structure's order.", "Our list of phases has no other structure of this formula, so none was compared.", "r²SCAN can give a metal moments that are too large, or that the real one lacks, and can choose the wrong order."], "values": {"formation_energy_eV_per_atom": -0.195, "energy_above_hull_meV_per_atom": 53, "cohesive_energy_eV_per_atom": 3.58, "band_gap_eV": 0.0, "states_at_fermi_level_per_eV_per_atom": 0.27, "unenhanced_sommerfeld_coefficient_mJ_per_K2_per_mol_of_atoms": 0.64, "density_g_per_cm3": 3.33, "volume_Å3_per_atom": 18.33, "magnetic_order": "ferromagnetic", "kind_of_order_is_decided_in_this_method": true, "net_moment_μB_per_formula_unit": 3.65, "dimensions_of_bonding": 3, "is_polar": false, "nearest_neighbours_Å": {"Mn–Al": 2.34, "Sr–Al": 3.57}, "neighbours": {"Sr": "12 Al at 3.57 Å and 2 Sr at 3.87 Å", "Mn": "9 Al (3 at 2.34 and 6 at 2.56 Å) [tricapped trigonal prism]", "Al1": "2 Mn at 2.34 Å (180° apart) and 8 Al at 2.85 Å", "Al2": "2 Mn at 2.56 Å (98° apart), 8 Al (4 at 2.85, 2 at 2.91 and 2 at 2.99 Å) and 2 Sr at 3.57 Å"}, "shortest_distances_of_other_pairs_Å": {"Mn–Mn": 3.87}, "lowest_mixture_of_other_formulas": [{"formula": "SrAl4", "space_group": "I4/mmm", "share_of_atoms": 0.417, "formation_energy_eV_per_atom": -0.26, "structure_is_from": "the Materials Project"}, {"formula": "Mn3Al10", "space_group": "P6_3/mmc", "share_of_atoms": 0.361, "formation_energy_eV_per_atom": -0.214, "structure_is_from": "the Materials Project"}, {"formula": "Mn3Al5", "space_group": "I4/mmm", "share_of_atoms": 0.222, "formation_energy_eV_per_atom": -0.283, "structure_is_from": "Alexandria"}], "energy_above_that_mixture_meV_per_atom": 53}, "structure": {"cell": {"a": 8.095, "c": 3.875}, "sites": [["Sr", "1a", 0, 0, 0], ["Mn", "2c", "1/3", "2/3", 0], ["Al", "3f", 0.5, 0, 0], ["Al", "6m", 0.2136, 0.4272, 0.5]], "relaxed_in": "r²SCAN", "before_relaxation": {"source": "a calculated one from the Alexandria database", "space_group": "P6/mmm", "cell": {"a": 8.375, "c": 3.471}, "sites": [["Sr", "1a", 0, 0, 0], ["Mn", "2c", "1/3", "2/3", 0], ["Al", "3f", 0.5, 0, 0], ["Al", "6m", 0.2046, 0.4092, 0.5]]}}, "notes_on_the_results": {"notes": ["The formation energy is relative to fcc Sr (ferromagnetic in r²SCAN, unlike the real metal; the moments lower that metal by about 8 meV per Sr atom), antiferromagnetic δ-Mn (lower in r²SCAN than its usual form) and fcc Al.", "The relaxed crystal is itself among the listed phases, one built by analogy with a form of SrCo₂Al₉."]}, "run_times": {"relaxation_and_ground_state": ["The learned potential PET-OMat, first guess at the structure, which DFT may not use (12 atoms): 11 s on 4 vCPUs (AMD EPYC).", "r²SCAN single point, 14 runs (12 atoms): from 6 s (63 k-points, spin-polarised) to 20 s (360 k-points, spin-polarised, light settings) on 4 vCPUs, summing to 2.8 min.", "r²SCAN single point, 14 runs (spin-polarised): from 5 s (24 atoms, 5×5×5 k-mesh, light settings) to 24 s (24 atoms, 180 k-points, light settings) on 16 vCPUs, summing to 2.5 min.", "r²SCAN relaxation, 4 runs (12 atoms, spin-polarised): from 5 s (250 k-points, 2 steps) to 13 s (468 k-points, 4 steps) on 16 vCPUs (AMD EPYC), summing to 38 s.", "r²SCAN single point with band energies (12 atoms, 468 k-points, bands at 108 k-points, spin-polarised): 19 s on 16 vCPUs (Intel Xeon).", "Together these used 68 vCPU-minutes."]}}